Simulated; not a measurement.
{"formula": "Mg9Si5", "space_group": "P6_3/m", "property": "surface energy and work function", "of": {"face": "(0 0 0 1)", "terminations": ["half a plane of Si, with Mg3Si at 1.83 Å beneath it as cut", "half a plane of Si, with Mg3Si at 0.20 Å beneath it as cut"]}, "method": {"name": "r²SCAN on a slab", "program": "dft", "known_error": "In our r²SCAN tests, work functions were 0.2 eV too low on average and up to 0.7 (37 faces of 16 crystals), and five elements' mean surface energies within 21% of measurement; compounds' are untested."}, "notes": ["The surface stress is rough: in our test on one face of a metal, it went from 0.8 to 1.9 N/m with the mesh and the thickness.", "The cut leaves half of one plane on each side, and a face that ends in a whole plane can have very different values.", "The cut breaks 20.4 Mg–Mg (3.21 to 3.25 Å), 20.4 Mg–Si (2.65 to 2.91 Å) and 1.1 Si–Si (2.48 Å) bonds per nm², for the two new faces together.", "The slab's two sides differ, so its energy and stress are their means, and any pair of numbers is in the order of the terminations.", "The slab is bare and stoichiometric. A learned potential (PET-OMat) chose its cut and starting positions, from which r²SCAN relaxed it, with its middle held. A reconstruction may have been missed, and no other thickness was tried."], "caution": "Some of these results are doubtful; see the notes after them.", "structure": {"cell": {"a": 7.141, "c": 12.287}, "sites": [["Mg", "6h", 0.3459, 0.0719, 0.25], ["Mg", "12i", 0.0843, 0.679, 0.0831], ["Si", "2c", "1/3", "2/3", 0.25], ["Si", "4e", 0, 0, 0.1007], ["Si", "4f", "1/3", "2/3", 0.5871]], "relaxed_in": "r²SCAN", "starting_structure": "a calculated one from the Materials Project", "slab": {"atoms": 56, "thickness_A": 12.3, "surface_cell": {"a": 7.14, "b": 12.37, "gamma": 90.0}}}, "values": {"mean_surface_energy_J_per_m2": 0.99, "work_function_eV": null, "mean_tensile_surface_stress_averaged_over_directions_N_per_m": -0.2, "outer_atoms_move_out_from_slab_middle_A": [{"Si": -1.48}, {"Si": -0.44}]}, "ground_state": {"method": "r²SCAN", "program": "dft", "energy_above_hull_meV_per_atom": 70, "magnetic_order": "none"}, "notes_on_the_results": {"notes": ["The crystal has next to no gap, but the slab has one of 0.34 eV, and its Fermi level is taken at the middle of that. So its levels are unreliable, and aren't given as values.", "Relaxing forms new Si–Si bonds of 2.42 Å in place of severed ones.", "It moves Si atoms by up to 1.5 Å, so the values are of a face that has rearranged, and may no longer end as it was cut.", "Another cut of this face gives 0.98 J/m², as the mean of its two sides.", "Another cut of this face gives 1.03 J/m².", "The remaining notes are on the crystal's structure and ground state.", "Learned potentials relaxed some other structures of this formula and put them higher, and DFT didn't calculate them, so one may still be lower.", "In r²SCAN, a gap as narrow as this crystal's is often half the real one, or less."]}, "run_times": {"this_property": ["The learned potential PET-OMat, first guess at the structure, which DFT may not use (28 atoms): 12 s on 4 vCPUs (AMD EPYC).", "The learned potential PET-OMat, screening and relaxations of candidate slabs, 4 runs: from 52 s (at most 128 atoms, 1 face) to 5.4 min (at most 200 atoms, 3 faces) on 16 vCPUs, summing to 14 min.", "r²SCAN relaxation in a fixed cell, 6 runs (cell with vacuum): from 80 s (28 atoms, 36 k-points, 5 steps) to 33 min (112 atoms, 9 k-points, 6 steps) on 16 vCPUs, summing to 56 min.", "r²SCAN single point, 10 runs: from 17 s (28 atoms, 384 k-points) to 12 min (112 atoms, 20 k-points, cell with vacuum) on 16 vCPUs, summing to 28 min.", "r²SCAN single point with band energies, 3 runs (cell with vacuum): from 24 s (28 atoms, 64 k-points, bands at 8 k-points) to 8.7 min (56 atoms, 40 k-points, bands at 17 k-points) on 16 vCPUs (Intel Xeon), summing to 9.8 min.", "Together these used 29 vCPU-hours.", "These runs were for 6 cuts of its faces together."]}}